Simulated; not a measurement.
{"formula": "Sr5InSi2", "space_group": "I4/mcm", "property": "magnetic ground state among collinear orders", "method": {"name": "r²SCAN", "program": "dft", "known_error": "On metals with no moment on V to Ni or in an f shell in our tests, it told rightly whether a magnet has a net moment or is an antiferromagnet in 4 of 7, gave moments to 7 of 18 that have no magnetic order, and made weak magnets' moments several times too large. Its competing phases and elements may have used any of our builds. Put on one zero, their energies agreed within 0.13 meV per atom in nine of ten, but about one magnetic run in fifty ended in another state."}, "notes": ["The moments are spins alone, and a site's is that within a sphere whose radius is about 0.4 of its atom's shortest bond."], "caution": "Some of these results are doubtful; see the notes after them.", "values": {"magnetic_order": "antiferromagnetic", "kind_of_order_is_decided_in_this_method": false, "net_moment_μB_per_formula_unit": 0.0, "site_moments_μB": {"In": [0.37, -0.37]}, "list_of_orders": [{"order": "the ground state's order (spins opposed in none of the In–In pairs at 5.83 Å and all at 8.20 Å)", "energy_meV_per_magnetic_atom": -0.9}, {"order": "parallel spins", "energy_meV_per_magnetic_atom": 0}, {"order": "spins opposed in 1/4 of the In–In pairs at 5.83 Å and all at 8.20 Å", "energy_meV_per_magnetic_atom": 50}, {"order": "spins opposed in half of the In–In pairs at 5.83 Å and half at 8.20 Å (0.3 μB on In)", "energy_meV_per_magnetic_atom": 54}]}, "structure": {"cell": {"a": 8.251, "c": 16.394}, "sites": [["Sr", "4c", 0, 0, 0], ["Sr", "16l", 0.1771, 0.6771, 0.1347], ["In", "4a", 0, 0, 0.25], ["Si", "8h", 0.3939, 0.8939, 0]], "relaxed_in": "r²SCAN", "starting_structure": "a calculated one from the Alexandria database"}, "ground_state": {"method": "r²SCAN", "program": "dft", "energy_above_hull_meV_per_atom": 0}, "notes_on_the_results": {"notes": ["By their coarse meshes of k-points, the list's energies can be several meV off.", "The magnetic order is undecided, since the lowest states are too close to rank with confidence. One of them has a net moment of 0.9 μB per formula unit, and the values are for another. Spins are parallel out to 5.83 Å, and opposed in all of the In–In pairs at 8.20 Å and in none at 8.25 Å. The spins form alternating (001) layers, 8.2 Å apart. DFT often gives a metal weak moments that the real one lacks, so this one's may not be real.", "This is the lowest state found from nine collinear starts. The list's distances and energies, per In, are from rougher runs with fewer k-points, on the structure relaxed from parallel spins. With the full k-points, and relaxed only where that promised a gain, this state lies 3.7 meV per In below parallel spins. Relaxing this order promised next to no gain, so its structure is the one to which the parallel start relaxed. The list leaves out further states, from +75 up."]}}